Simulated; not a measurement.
{"formula": "Mn6Co5Ru", "space_group": "Immm", "property": "a calculation that gave no result", "of": {"calculation": "magnetocrystalline anisotropy", "settings": {"functional": "r2SCAN", "self-consistent": false}}, "method": {"name": "magnetocrystalline anisotropy, for the crystal as relaxed in r²SCAN", "program": "dft"}, "notes": ["The remaining notes are on the crystal's structure and ground state.", "r²SCAN puts the magnetic metals Cr, Fe and Co too low in energy beside many of their compounds, so one that has been made can seem unstable, most of all where that element is among its competing phases.", "r²SCAN can give a metal moments that are too large, or that the real one lacks, and can choose the wrong order.", "r²SCAN's large moments on Mn made several metals' volumes over 5% too large in our tests."], "structure": {"cell": {"a": 4.058, "b": 5.752, "c": 12.173}, "sites": [["Mn", "4g", 0, 0.2405, 0], ["Mn", "8l", 0, 0.2543, 0.3302], ["Co", "2b", 0, 0.5, 0.5], ["Co", "4i", 0, 0, 0.1674], ["Co", "4j", 0.5, 0, 0.335], ["Ru", "2c", 0.5, 0.5, 0]], "relaxed_in": "r²SCAN", "starting_structure": "a calculated one from the Alexandria database"}, "ground_state": {"method": "r²SCAN", "program": "dft", "energy_above_hull_meV_per_atom": 85, "magnetic_order": "ferrimagnetic"}, "notes_on_the_results": {"notes": ["The anisotropy is not settled, since the spins' response to spin–orbit coupling comes out unstable. An unstable response may be the method's fault, or the calculated collinear order may be no minimum."]}, "run_times": {"this_calculation": ["r²SCAN single point with force-theorem magnetic anisotropy, stopped by an error, 3 runs (12 atoms, 243 k-points, spin-polarised): 37 to 93 s each on 16 vCPUs (AMD EPYC), summing to 2.8 min."]}}